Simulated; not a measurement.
{"material": "amorphous Sn₄₆Ga₃₄In₂₀ oxide", "nominal_atomic_percent": {"Ga": 12.45, "In": 7.33, "O": 63.37, "Sn": 16.85}, "how_its_cells_were_made": "The learned potential PET-MAD-S 1.6 cooled 6 melts of about 101 atoms (starting temperature 3400 to 3900 K) at 75 to 86 K/ps, with its pressure corrected to DFT's, to 45% of their starting temperature, and then to 300 K in a few ps. VASP, in r²SCAN+rVV10 without spin, then relaxed each glass's atoms and volume at 0 K. Springs kept the hot anions from pairing. So fast a quench leaves more disorder than a real glass has, and the composition may really crystallise or unmix.", "cells": 6, "density": {"method": "The volume that VASP's r²SCAN+rVV10 gave after the learned potential's quench.", "known_error": "It was 4% from the measured density (root mean square) in 45 oxide glasses and dense films.", "g_per_cm3": 6.3}, "thermal_conductivity": {"method": "Calculated by the harmonic theory of Allen and Feldman, in r²SCAN+rVV10 without spin, by our plane-wave PAW DFT code. That relaxed each cell's atoms again at its volume, to 0.003 eV/Å, and found its force constants by perturbation theory, at 500 eV and Γ. They were interpolated to 4×4×4 wavevectors, with the long-ranged forces of the Born charges. A mode's diffusivity sums its couplings to the others by the heat flux, and we gave that sum's delta function a Gaussian's standard deviation of 1.1 meV, which is four spacings of the lower half of the modes. The modes have Bose–Einstein statistics, and the structure is frozen at every temperature. Anharmonicity, the long free paths of sound waves, any electrons' heat and a film's interfaces are left out.", "known_error": "It usually reads low, and it failed its check on films. For about 55 bulk oxide glasses at room temperature, it gave a median 0.8 of the measured value, and 0.65 to 1.1 for eight in ten. About a quarter of those were measured as diffusivities, which we multiplied by our own heat capacities. For 19 oxide and nitride films the median was 0.8 too, but that range was 0.5 to 1.6, and it predicted the changes between one laboratory's films no better than assuming none. In–Zn and In–Ga–Zn oxides read 0.45 to 0.75, and no oxide of Hf or Zr could be checked. Other temperatures are nearly unchecked, and the cold values can be much lower still, as Si₃N₄'s was at 100 K.", "numerical_tests": "In tests on three to fourteen oxide cells each, other k-points, a higher cutoff or HSE06 moved the value at 300 K by under 2%. Twice the atoms moved Al₂O₃'s by 2%, and SiO₂'s by −1 ± 8%. VASP's force constants, with our own sum, agreed within 3% in two cells.", "at_300_k_w_per_m_k": 0.817, "its_standard_error_over_the_cells": 0.02, "by_cell_at_300_k_w_per_m_k": {"1": 0.762, "2": 0.822, "3": 0.88, "4": 0.81, "5": 0.839, "6": 0.791}, "thermal_diffusivity_at_300_k_mm2_per_s": 0.325, "by_temperature_w_per_m_k": {"100 K": 0.438, "150 K": 0.587, "200 K": 0.692, "250 K": 0.765, "300 K": 0.817, "400 K": 0.882, "500 K": 0.917, "600 K": 0.938}}, "minimum_thermal_conductivity": {"method": "Cahill and Pohl's formula, for comparison, with the speeds of sound from Voigt's averages of VASP's r²SCAN+rVV10 elastic constants. For those a learned potential proposed how the ions follow a strain.", "known_error": "For about 75 oxides and nitrides, the value at 300 K was a median 1.0 times the measured one, and 0.7 to 1.6 for eight in ten. Such cells' Young's moduli average about a fifth under the measured ones, so the speeds are probably a tenth low.", "longitudinal_and_transverse_speeds_km_per_s": [5.19, 2.66], "at_300_k_w_per_m_k": 0.97, "at_high_temperature_w_per_m_k": 1.1}, "thermodynamics": {"method": "Our harmonic sums over the same r²SCAN+rVV10 modes of our DFT code, at constant volume.", "known_error": "They weren't checked against measurements. They leave out anharmonicity, expansion, the glass transition and the configurational entropy.", "heat_capacity_j_per_g_k": {"100 K": 0.167, "150 K": 0.25, "200 K": 0.314, "250 K": 0.363, "300 K": 0.399, "400 K": 0.445, "500 K": 0.471, "600 K": 0.487}, "vibrational_entropy_at_300_k_j_per_k_and_mole_of_atoms": 19.9, "zero_point_energy_mev_per_atom": 68.2}, "vibrations": {"method": "Our sums over the same harmonic r²SCAN+rVV10 modes and Allen–Feldman diffusivities of our DFT code, with the cells pooled. A participation ratio is 1 where all atoms share a mode's energy equally.", "known_error": "They weren't checked against measurements. In four cells of various glasses, VASP's wavenumbers agreed within about 5 cm⁻¹ (root mean square). So small a cell describes the lowest band poorly, and overstates a localised mode's participation ratio.", "columns": ["per cent of the modes", "their mean diffusivity in mm²/s", "per cent of the conductivity at 300 K", "their mean participation ratio at Γ", "per cent of the infrared intensity at Γ, by the Born charges of every cell"], "by_wavenumber_per_cm": {"0 to 50": [1.5, 0.896, 5.4, 0.17, 0.4], "50 to 100": [7.2, 0.516, 14.9, 0.27, 1.0], "100 to 150": [10.2, 0.44, 17.7, 0.32, 2.1], "150 to 200": [9.8, 0.386, 14.5, 0.38, 3.8], "200 to 250": [9.3, 0.329, 11.3, 0.41, 6.5], "250 to 300": [8.3, 0.262, 7.7, 0.38, 7.3], "300 to 350": [6.6, 0.209, 4.6, 0.33, 7.4], "350 to 400": [5.5, 0.2, 3.4, 0.28, 9.2], "400 to 450": [5.5, 0.233, 3.7, 0.24, 11.6], "450 to 500": [6.0, 0.262, 4.2, 0.25, 13.3], "500 to 550": [6.0, 0.26, 3.9, 0.27, 12.9], "550 to 600": [5.7, 0.249, 3.2, 0.24, 8.6], "600 to 650": [5.3, 0.227, 2.5, 0.22, 5.5], "650 to 700": [5.0, 0.192, 1.7, 0.19, 4.3], "700 to 750": [4.6, 0.13, 1.0, 0.14, 3.5], "750 to 800": [2.6, 0.061, 0.2, 0.06, 1.7], "800 to 850": [1.0, 0.018, 0.0, 0.02, 0.9], "850 to 900": [0.1, 0.026, 0.0, 0.01, 0.1]}}, "dielectric_response": {"method": "Perturbation theory in r²SCAN+rVV10 by our DFT code, on a shifted 2×2×2 mesh, with the ions' part from the harmonic modes at Γ. One soft mode can dominate that part in a cell, so these are medians over every cell.", "known_error": "These weren't themselves checked against measurements. In 356 oxide cells both constants were a median 2% above those of a method in VASP, whose static constant erred by about 25% against measured oxides. That one was 1.6 to 1.8 times too high for five of nine films with much La or Zr, and only 0.4 to 0.6 of the four highest measured constants, those of Nb₂O₅, SrTa₂O₆, LaLuO₃ and a bismuth borate.", "electronic_dielectric_constant": 4.18, "static_dielectric_constant": 15.2, "mean_born_charges_e": {"Ga": 3.07, "In": 3.34, "O": -2.06, "Sn": 4.04}}, "run_times": ["r²SCAN+rVV10 relaxation, perturbation theory with a field and Allen–Feldman sums in our DFT code, 6 runs (101 atoms): 603 to 745 s each on 16 vCPUs (AMD EPYC)."]}